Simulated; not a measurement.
{"formula": "BaCaPdGa", "space_group": "R3m", "property": "relaxed structure and formation energy", "method": {"name": "r²SCAN+rVV10", "program": "dft", "known_error": "On layered crystals in our tests, it missed measured formation enthalpies by 0.08 eV per atom and volumes by 1.9% on average. Its competing phases and elements may have used any of our builds. Put on one zero, their energies agreed within 0.13 meV per atom in nine of ten, but about one magnetic run in fifty ended in another state."}, "notes": ["A learned potential took the relaxation's first steps, and DFT finished it. No distortion of lower symmetry was looked for, except any that an order of spins or orbitals brings, so the crystal may be unstable against one.", "The hull is built from a list of measured and predicted phases of these elements, in the same method. Most of those were relaxed by a learned potential and then loosely by DFT, which in a few left the potential's cell as it was.", "In our tests the cohesive energies of 22 transition metals missed by 0.4 eV per atom on average, and a compound carries its elements' errors in proportion.", "The states at the Fermi level are averaged over about 0.1 eV.", "Our list of phases has no other structure of this formula, so none was compared."], "caution": "Some of these results are doubtful; see the notes after them.", "structure": {"cell": {"a": 4.432, "c": 23.188}, "sites": [["Ba", "3a", 0, 0, 0], ["Ca", "3a", 0, 0, 0.1709], ["Pd", "3a", 0, 0, 0.4282], ["Ga", "3a", 0, 0, 0.7634]], "relaxed_in": "r²SCAN+rVV10", "before_relaxation": {"source": "a calculated one from the Alexandria database", "space_group": "R3m", "cell": {"a": 4.492, "c": 23.304}, "sites": [["Ba", "3a", 0, 0, 0], ["Ca", "3a", 0, 0, 0.1704], ["Pd", "3a", 0, 0, 0.4302], ["Ga", "3a", 0, 0, 0.7625]]}}, "values": {"formation_energy_eV_per_atom": -0.526, "energy_above_hull_meV_per_atom": 93, "cohesive_energy_eV_per_atom": 3.51, "band_gap_eV": 0.0, "states_at_fermi_level_per_eV_per_atom": 0.78, "unenhanced_sommerfeld_coefficient_mJ_per_K2_per_mol_of_atoms": 1.85, "density_g_per_cm3": 4.46, "volume_Å3_per_atom": 32.88, "magnetic_order": "ferrimagnetic", "kind_of_order_is_decided_in_this_method": true, "net_moment_μB_per_formula_unit": 0.01, "dimensions_of_bonding": 2, "is_polar": true, "nearest_neighbours_Å": {"Pd–Ga": 2.56, "Ca–Ga": 3.08, "Ba–Pd": 3.37}, "neighbours": {"Ba": "3 Pd at 3.37 Å and 3 Ga at 3.40 Å", "Ca": "3 Ga at 3.08 Å and 3 Pd at 3.11 Å", "Pd": "3 Ga at 2.56 Å, 3 Ca at 3.11 Å and 3 Ba at 3.37 Å", "Ga": "3 Pd at 2.56 Å, 3 Ca at 3.08 Å and 3 Ba at 3.40 Å"}, "shortest_distances_of_other_pairs_Å": {"Ba–Ca": 3.96}, "lowest_mixture_of_other_formulas": [{"formula": "Ca2Pd2Ga", "space_group": "C2/c", "share_of_atoms": 0.625, "formation_energy_eV_per_atom": -0.783, "structure_is_from": "the Materials Project"}, {"formula": "Ba3Ga2", "space_group": "C2/c", "share_of_atoms": 0.312, "formation_energy_eV_per_atom": -0.416, "structure_is_by_analogy": true}, {"formula": "Ba", "share_of_atoms": 0.062}], "energy_above_that_mixture_meV_per_atom": 93}, "notes_on_the_results": {"notes": ["The strongest bonds, judged by their lengths, form layers, and the shortest contact between those is Ba–Ca at 4.55 Å.", "The formation energy is relative to bcc Ba, fcc Ca, fcc Pd (ferromagnetic in r²SCAN+rVV10, unlike the real metal; the moments lower that metal by about 10 meV per Pd atom) and α-Ga.", "DFT often gives a metal weak moments that the real one lacks, so this one's may not be real."]}, "run_times": {"relaxation_and_ground_state": ["The learned potential PET-MAD, first guess at the structure, which DFT may not use (4 atoms): 9 s on 4 vCPUs (AMD EPYC).", "r²SCAN+rVV10 single point, 4 runs (4 atoms): from 8 s (256 k-points, light settings) to 18 s (75 k-points, spin-polarised) on 4 vCPUs (Intel Xeon), summing to 56 s.", "r²SCAN+rVV10 relaxation, 3 runs (4 atoms): from 21 s (1,728 k-points, 5 steps) to 1.9 min (338 k-points, spin-polarised, 6 steps) on 16 vCPUs (Intel Xeon), summing to 3.6 min.", "r²SCAN+rVV10 relaxation (4 atoms, 338 k-points, 6 steps): 22 s on 4 vCPUs (Intel Xeon).", "r²SCAN+rVV10 single point with band energies (4 atoms, 1,728 k-points, bands at 180 k-points, spin-polarised): 61 s on 16 vCPUs (Intel Xeon).", "Together these used 80 vCPU-minutes."]}}